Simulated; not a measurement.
{"formula": "CaCd3O4", "space_group": "Pm-3m", "property": "band gap", "method": {"name": "HSE06, without phonons or spin–orbit coupling, but for the values that name the coupling", "program": "dft", "known_error": "In our tests on 31 oxides and halides of Zn, Cd, Ga, In, Ge, Sn or Sb, HSE06's gap was nearly always narrower than the measured one, by 0.55 eV on average."}, "values": {"band_gap_eV": 1.23, "gap_type": "indirect", "valence_top_at": "R", "conduction_bottom_at": "Γ", "least_direct_gap_eV": 2.42, "least_direct_gap_at": "Γ", "band_gap_with_spin_orbit_eV": 1.21}, "structure": {"cell": {"a": 4.724}, "sites": [["Ca", "1a", 0, 0, 0], ["Cd", "3c", 0, 0.5, 0.5], ["O", "1b", 0.5, 0.5, 0.5], ["O", "3d", 0.5, 0, 0]], "relaxed_in": "r²SCAN", "starting_structure": "a calculated one from the Open Quantum Materials Database"}, "ground_state": {"method": "r²SCAN", "program": "dft", "energy_above_hull_meV_per_atom": 1, "band_gap_eV": 0.44, "magnetic_order": "none"}, "notes_on_the_results": {"notes": ["The gap with spin–orbit coupling is HSE06's, less the 0.02 eV that the coupling takes from the gap in r²SCAN on this structure."]}, "run_times": {"this_property": ["HSE06 single point (8 atoms, 128 k-points): 15 s on 16 vCPUs (Intel Xeon).", "r²SCAN+SOC single point with band energies (8 atoms, 128 k-points, with a search for the band edges over many further k-points): 8 s on 16 vCPUs (Intel Xeon).", "Together these used 6.1 vCPU-minutes.", "Of these, the runs added for a study of the band edges with spin–orbit coupling (methods run: r²SCAN+SOC) used 2.1 vCPU-minutes.", "A calculation may also rest on runs that weren't added for it."]}}